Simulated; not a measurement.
{"fragment": "O3", "formula": "O3", "face": "Pt(111)", "about": "Part of a network of reactions for the thermal atomic layer deposition of Pt on itself. The slab was cut from the crystal at rev-vdW-DF2's lattice (a = 3.954 Å), and is 6.8 Å thick, with its lowest 50% of atoms held. In rev-vdW-DF2's tests of this slab with Cl, CO and an adatom, a finer k-mesh than the energies' moved an energy of adsorption by up to 0.02 eV (1.5%), a wider cell (where the site was the same) by 0.03 eV (1.7%), and more held layers by 0.04 eV (2.7%), where the percentages are of those energies' mean size.", "method": "Plane-wave PAW DFT. rev-vdW-DF2 made the structures and vibrations, from starts that learned potentials proposed, and r²SCAN+rVV10, optB88-vdW and RPBE are single points on those structures. optB88-vdW is close kin to rev-vdW-DF2, so their agreement shows little, and RPBE has no dispersion, so it binds large fragments too weakly. A star marks what is adsorbed. Each fragment is alone in its cell on a clean face, where a film that grows is crowded and rough. Energies are electronic, with no zero-point energy unless they say so. The slab is Pt76, with its lowest 38 atoms held, in a cell of 1.29 nm² by 22.5 Å, with a dipole correction. Its k-mesh is 2×2 shifted for structures and 3×3 shifted for energies, which are extrapolated from a Gaussian smearing of 0.2 eV. Each energy had a search for lower electronic states. rev-vdW-DF2's also tested for a magnet, and the other methods have spin only where it found one. Free molecules and solids were relaxed in rev-vdW-DF2 too, in cells and meshes of their own, and each method has one cutoff for them and the slab. Atoms count as bonded within 1.22 times the sum of their covalent radii plus 0.1 Å, and hollows of different stacking aren't told apart. Wavenumbers are with the slab held still, so by the reduced mass the stretch of a bond to one of its atoms is too low, by up to about half where that atom is much the lighter.", "search": "The learned potential PET-MAD relaxed 112 starts, which were made by bringing the free molecule down onto the face, and as that could put its centre on the slab, 48 more that were docked. It then tried 64 changes to the lowest. Another learned potential relaxed 144 more starts. DFT relaxed 4 of the proposed structures.", "known_errors": ["Against 9 binding energies of H, O and small molecules on Ru, Rh and Ir, derived from measurements, the mean absolute error was 0.33 eV (29% of the mean size) in rev-vdW-DF2, 0.49 (43%) in r²SCAN+rVV10, 0.33 (29%) in optB88-vdW and 0.29 (25%) in RPBE. In rev-vdW-DF2, all of them were too strong. RPBE's error is mostly that of NH₃ and two alkanes, which it binds too weakly or not at all. In rev-vdW-DF2, 7 differences between them of over 0.2 eV (0.61 on average) were 25% off, and 100% had the right sign. So rev-vdW-DF2 missed our pass mark (0.2 eV and 25%, with differences under 50% off and 85% right in sign). Trends between faces are barely tested. No measured case had a halogen, a precursor or a large ligand, or was on Mo or a compound.", "A random 75 early fragments were searched again, about three times as hard and from another seed. In rev-vdW-DF2 that found a state over 0.1 eV lower (3% of a mean formation energy) in 6 of them, by at most 0.8 eV. The larger ones among them had had about 50 to 65 starts on PET-MAD, where later ones have 112."], "first_starts_that_became_something_else_on_PET-MAD": {"O2* + O*": 68}, "adsorption_energy_eV": {"reaction": "O3(g) → O3*", "rev-vdW-DF2": -1.86, "r²SCAN+rVV10": -2.28, "optB88-vdW": -1.93, "RPBE": -1.02, "range": "1.26 eV, 71% of their mean size (0.42 eV without RPBE)", "signs": "agree"}, "formation_energy_eV": {"reaction": "3 H2O(g) → O3* + 3 H2(g)", "rev-vdW-DF2": 6.73, "r²SCAN+rVV10": 6.98, "optB88-vdW": 6.59, "RPBE": 7.54, "range": "0.95 eV, 14% of their mean size (0.39 eV without RPBE)", "signs": "agree"}, "desorption": {"about": "Whole, by detailed balance with an ideal gas, assuming that every collision sticks with no barrier, on 15 sites a nm². It may react sooner. The adsorbate's atoms vibrate harmonically on a rigid slab, with imaginary modes and those under 50 cm⁻¹ raised to that, which understates the entropy of what is loosely bound.", "°C": [200, 300, 400], "rev-vdW-DF2_zero_point_change_on_adsorbing_eV": 0.02, "free_energy_of_adsorption_at_10_Pa_eV": {"rev-vdW-DF2": [-0.63, -0.38, -0.14], "r²SCAN+rVV10": [-1.04, -0.8, -0.55], "optB88-vdW": [-0.7, -0.45, -0.21], "RPBE": [0.21, 0.46, 0.7]}, "log10_rate_constant_per_s": {"rev-vdW-DF2": [-2.6, 0.7, 3.0], "r²SCAN+rVV10": [-7.0, -3.0, -0.1], "optB88-vdW": [-3.4, 0.1, 2.5], "RPBE": [6.3, 8.1, 9.3], "range": [13.3, 11.1, 9.4], "range_without_RPBE": [4.4, 3.7, 3.1]}}, "in_rev-vdW-DF2": {"bonded": "O to 1 Pt (×2)", "bonds_to_the_slab_Å": {"O1–Pt(s)": [2.02], "O3–Pt(s)": [2.02]}, "own_bonds_Å": {"O1–O2": 1.4, "O2–O3": 1.41}, "bader_charge_e": -0.64, "bader_charges_e": {"O1": -0.33, "O2": 0.02, "O3": -0.33}, "work_function_eV": {"clean": 5.95, "with_it": 6.19}, "d_band_centre_of_the_bonded_atoms_when_clean_eV": -2.18, "largest_move_of_a_slab_atom_Å": 0.1, "wavenumbers_cm-1": "60 105 162 271 338 428 498 554 800", "poses_and_their_eV_above_it_on_the_structures_mesh": [["O to 1 Pt (×2)", 0.0], ["O to 1 Pt (×2)", 0.03], ["O to 2 Pt; O to 1 Pt", 0.05]], "structure_Å": "O1 0.00 0.00 2.06; O2 -0.85 1.06 2.41; O3 -0.27 2.30 2.06; Pt(s) -0.04 -0.33 0.06; Pt(s) -0.39 2.60 0.06"}, "run_times": ["a search for a fragment's poses with the learned potential PET-MAD (79 atoms): 791 s on 16 vCPUs (AMD EPYC).", "relaxations with a learned potential, and not DFT (79 atoms): 32 s on one shared H100.", "rev-vdW-DF2 relaxation of a slab, 5 runs (76 to 79 atoms): 60 to 172 s each on 16 vCPUs (AMD EPYC, Intel Xeon).", "rev-vdW-DF2 single point on a slab, with a search for lower electronic states, 3 runs (76 to 79 atoms): 46 to 1,468 s each on 16 vCPUs (AMD EPYC, Intel Xeon).", "r²SCAN+rVV10 single point on a slab, with a search for lower electronic states, 2 runs (76 to 79 atoms): 171 to 208 s each on 16 vCPUs (AMD EPYC).", "optB88-vdW single point on a slab, with a search for lower electronic states, 2 runs (76 to 79 atoms): 71 to 73 s each on 16 vCPUs (AMD EPYC, Intel Xeon).", "RPBE single point on a slab, with a search for lower electronic states, 2 runs (76 to 79 atoms): 78 to 79 s each on 16 vCPUs (AMD EPYC, Intel Xeon).", "rev-vdW-DF2 force constants of an adsorbate by finite differences in the DFT code (79 atoms): 1,171 s on 16 vCPUs (Intel Xeon)."]}